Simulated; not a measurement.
{"formula": "Cs2AgLuCl6", "space_group": "Fm-3m", "property": "relaxed structure and formation energy", "method": {"name": "r²SCAN+rVV10", "program": "dft"}, "notes": ["A learned potential took the relaxation's first steps, and DFT finished it. No distortion of lower symmetry was looked for, except any that an order of spins or orbitals brings, so the crystal may be unstable against one.", "The hull is built from a list of measured and predicted phases of these elements, in the same method. Most of those were relaxed by a learned potential and then loosely by DFT, which in a few left the potential's cell as it was.", "In our tests the cohesive energies of 22 transition metals missed by 0.4 eV per atom on average, and a compound carries its elements' errors in proportion.", "The formation energy is relative to bcc Cs, fcc Ag, hcp Lu (ferromagnetic in r²SCAN+rVV10, unlike the real metal; the moments lower that metal by about 25 meV per Lu atom) and Cl₂ molecules.", "Our list of phases has no other structure of this formula, so none was compared.", "The relaxed crystal is itself among the listed phases, one from the Materials Project.", "r²SCAN+rVV10 puts Cu's and Ag's filled d levels too high, so such a compound's gap is typically 1 to 2 eV too narrow, and can close."], "structure": {"cell": {"a": 10.534}, "sites": [["Cs", "8c", 0.25, 0.25, 0.25], ["Ag", "4a", 0, 0, 0], ["Lu", "4b", 0.5, 0.5, 0.5], ["Cl", "24e", 0.2563, 0, 0]], "relaxed_in": "r²SCAN+rVV10", "before_relaxation": {"source": "a calculated one from the Materials Project", "space_group": "Fm-3m", "cell": {"a": 10.771}, "sites": [["Cs", "8c", 0.25, 0.25, 0.25], ["Ag", "4a", 0, 0, 0], ["Lu", "4b", 0.5, 0.5, 0.5], ["Cl", "24e", 0.2593, 0, 0]]}}, "values": {"formation_energy_eV_per_atom": -2.216, "energy_above_hull_meV_per_atom": 0, "cohesive_energy_eV_per_atom": 3.93, "band_gap_eV": 4.25, "gap_is_direct": false, "least_direct_gap_eV": 4.7, "density_g_per_cm3": 4.33, "volume_Å3_per_atom": 29.22, "magnetic_order": "none", "dimensions_of_bonding": 3, "is_polar": false, "nearest_neighbours_Å": {"Lu–Cl": 2.57, "Ag–Cl": 2.7, "Cs–Cl": 3.72}, "neighbours": {"Cs": "12 Cl at 3.72 Å [CsCl₁₂ cuboctahedron]", "Ag": "6 Cl at 2.70 Å [AgCl₆ octahedron]", "Lu": "6 Cl at 2.57 Å [LuCl₆ octahedron]", "Cl": "1 Lu at 2.57 Å, 1 Ag at 2.70 Å and 4 Cs at 3.72 Å"}, "lowest_mixture_of_other_formulas": [{"formula": "Cs2LuCl5", "space_group": "Pnma", "share_of_atoms": 0.8, "formation_energy_eV_per_atom": -2.579, "structure_is_by_analogy": true}, {"formula": "AgCl", "space_group": "Fm-3m", "share_of_atoms": 0.2, "formation_energy_eV_per_atom": -0.673, "structure_is_from": "the Materials Project"}], "energy_above_that_mixture_meV_per_atom": -18}, "notes_on_the_results": {"notes": ["Through its 6 Cl, Ag shares corners with 6 Lu. Through its 6 Cl, Lu shares corners with 6 Ag. That count leaves out Cs.", "No moments survive from a start with parallel spins.", "The band gap is indirect, from L to Γ. The least direct gap lies at Γ."], "on_the_method": {"known_error": "On compounds with a large volume per atom in our tests, it missed measured formation enthalpies by 0.06 eV per atom and volumes by 1.7% on average. Its competing phases and elements may have used any of our builds. Put on one zero, their energies agreed within 0.13 meV per atom in nine of ten, but about one magnetic run in fifty ended in another state."}}, "run_times": {"relaxation_and_ground_state": ["r²SCAN+rVV10 single point, 2 runs (10 atoms): 13 s (3×3×3 k-mesh, spin-polarised) and 17 s (5×5×5 k-mesh) on 4 vCPUs (Intel Xeon).", "r²SCAN+rVV10 relaxation (10 atoms, 3×3×3 k-mesh, 5 steps): 16 s on 4 vCPUs (Intel Xeon).", "r²SCAN+rVV10 single point with band energies, 3 runs (10 atoms, 3×3×3 k-mesh): from 17 s (bands at 21 k-points) to 18 s (bands at 5 k-points) on 4 vCPUs (Intel Xeon), summing to 53 s.", "Together these used 6.6 vCPU-minutes."]}}